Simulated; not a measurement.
{"material": "amorphous Hf₇₄Si₁₉Al₇ oxynitride with 48% N", "nominal_atomic_percent": {"Al": 2.71, "Hf": 28.63, "N": 29.43, "O": 31.88, "Si": 7.35}, "how_its_cells_were_made": "The learned potential PET-MAD-S 1.6 cooled 6 melts of about 100 atoms (starting temperature 3900 to 4500 K) at 86 to 280 K/ps, with its pressure corrected to DFT's, to 45% of their starting temperature, and then to 300 K in a few ps. VASP, in r²SCAN+rVV10 without spin, then relaxed each glass's atoms and volume at 0 K. Springs kept the hot anions from pairing. So fast a quench leaves more disorder than a real glass has, and the composition may really crystallise or unmix.", "cells": 6, "density": {"method": "The volume that VASP's r²SCAN+rVV10 gave after the learned potential's quench.", "known_error": "It was 4% from the measured density (root mean square) in 45 oxide glasses and dense films.", "g_per_cm3": 8.36}, "thermal_conductivity": {"method": "Calculated by the harmonic theory of Allen and Feldman, in r²SCAN+rVV10 without spin, by our plane-wave PAW DFT code. That relaxed each cell's atoms again at its volume, to 0.003 eV/Å, and found its force constants by perturbation theory, at 500 eV and Γ. They were interpolated to 4×4×4 wavevectors, with the long-ranged forces of the Born charges. A mode's diffusivity sums its couplings to the others by the heat flux, and we gave that sum's delta function a Gaussian's standard deviation of 1.2 to 1.3 meV, which is four spacings of the lower half of the modes. The modes have Bose–Einstein statistics, and the structure is frozen at every temperature. Anharmonicity, the long free paths of sound waves, any electrons' heat and a film's interfaces are left out.", "known_error": "It usually reads low, and it failed its check on films. For about 55 bulk oxide glasses at room temperature, it gave a median 0.8 of the measured value, and 0.65 to 1.1 for eight in ten. About a quarter of those were measured as diffusivities, which we multiplied by our own heat capacities. For 19 oxide and nitride films the median was 0.8 too, but that range was 0.5 to 1.6, and it predicted the changes between one laboratory's films no better than assuming none. In–Zn and In–Ga–Zn oxides read 0.45 to 0.75, and no oxide of Hf or Zr could be checked. Other temperatures are nearly unchecked, and the cold values can be much lower still, as Si₃N₄'s was at 100 K.", "numerical_tests": "In tests on three to fourteen oxide cells each, other k-points, a higher cutoff or HSE06 moved the value at 300 K by under 2%. Twice the atoms moved Al₂O₃'s by 2%, and SiO₂'s by −1 ± 8%. VASP's force constants, with our own sum, agreed within 3% in two cells.", "at_300_k_w_per_m_k": 0.728, "its_standard_error_over_the_cells": 0.01, "by_cell_at_300_k_w_per_m_k": {"1": 0.71, "2": 0.689, "3": 0.728, "4": 0.731, "5": 0.774, "6": 0.738}, "thermal_diffusivity_at_300_k_mm2_per_s": 0.31, "by_temperature_w_per_m_k": {"100 K": 0.35, "150 K": 0.48, "200 K": 0.586, "250 K": 0.667, "300 K": 0.728, "400 K": 0.808, "500 K": 0.855, "600 K": 0.884}}, "minimum_thermal_conductivity": {"method": "Cahill and Pohl's formula, for comparison, with the speeds of sound from Voigt's averages of VASP's r²SCAN+rVV10 elastic constants. For those a learned potential proposed how the ions follow a strain.", "known_error": "For about 75 oxides and nitrides, the value at 300 K was a median 1.0 times the measured one, and 0.7 to 1.6 for eight in ten. Such cells' Young's moduli average about a fifth under the measured ones, so the speeds are probably a tenth low.", "longitudinal_and_transverse_speeds_km_per_s": [5.19, 2.74], "at_300_k_w_per_m_k": 0.98, "at_high_temperature_w_per_m_k": 1.1}, "thermodynamics": {"method": "Our harmonic sums over the same r²SCAN+rVV10 modes of our DFT code, at constant volume.", "known_error": "They weren't checked against measurements. They leave out anharmonicity, expansion, the glass transition and the configurational entropy.", "heat_capacity_j_per_g_k": {"100 K": 0.115, "150 K": 0.171, "200 K": 0.217, "250 K": 0.253, "300 K": 0.281, "400 K": 0.319, "500 K": 0.342, "600 K": 0.356}, "vibrational_entropy_at_300_k_j_per_k_and_mole_of_atoms": 18.6, "zero_point_energy_mev_per_atom": 76.9}, "vibrations": {"method": "Our sums over the same harmonic r²SCAN+rVV10 modes and Allen–Feldman diffusivities of our DFT code, with the cells pooled. A participation ratio is 1 where all atoms share a mode's energy equally.", "known_error": "They weren't checked against measurements. In four cells of various glasses, VASP's wavenumbers agreed within about 5 cm⁻¹ (root mean square). So small a cell describes the lowest band poorly, and overstates a localised mode's participation ratio.", "columns": ["per cent of the modes", "their mean diffusivity in mm²/s", "per cent of the conductivity at 300 K", "their mean participation ratio at Γ", "per cent of the infrared intensity at Γ, by the Born charges of every cell"], "by_wavenumber_per_cm": {"0 to 100": [9.2, 0.525, 21.7, 0.21, 0.6], "100 to 200": [18.2, 0.32, 25.3, 0.25, 3.3], "200 to 300": [12.6, 0.228, 11.6, 0.31, 9.6], "300 to 400": [11.9, 0.284, 12.2, 0.31, 17.0], "400 to 500": [12.5, 0.283, 11.1, 0.31, 19.4], "500 to 600": [11.3, 0.29, 8.7, 0.27, 17.3], "600 to 700": [8.0, 0.307, 5.3, 0.26, 9.3], "700 to 800": [6.5, 0.229, 2.6, 0.19, 8.4], "800 to 900": [4.8, 0.168, 1.1, 0.11, 7.2], "900 to 1000": [3.7, 0.135, 0.5, 0.09, 5.6], "1000 to 1100": [1.2, 0.072, 0.1, 0.04, 2.3], "1100 to 1200": [0.1, 0.009, 0.0, 0.02, 0.1]}}, "dielectric_response": {"method": "Perturbation theory in r²SCAN+rVV10 by our DFT code, on a shifted 2×2×2 mesh, with the ions' part from the harmonic modes at Γ. One soft mode can dominate that part in a cell, so these are medians over every cell.", "known_error": "These weren't themselves checked against measurements. In 356 oxide cells both constants were a median 2% above those of a method in VASP, whose static constant erred by about 25% against measured oxides. That one was 1.6 to 1.8 times too high for five of nine films with much La or Zr, and only 0.4 to 0.6 of the four highest measured constants, those of Nb₂O₅, SrTa₂O₆, LaLuO₃ and a bismuth borate.", "electronic_dielectric_constant": 5.21, "static_dielectric_constant": 19.3, "mean_born_charges_e": {"Al": 2.87, "Hf": 4.76, "N": -3.02, "O": -2.53, "Si": 3.44}}, "notes_on_the_results": {"remarks": ["1 of the 6 melts showed Bragg peaks at first, and ended amorphous only when cooled again, faster."]}, "run_times": ["r²SCAN+rVV10 relaxation, perturbation theory with a field and Allen–Feldman sums in our DFT code, 6 runs (98 to 101 atoms): 709 to 992 s each on 16 vCPUs (AMD EPYC)."]}